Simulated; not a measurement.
{"formula": "LiLa4CuO8", "space_group": "Cmmm", "property": "quasiparticle band gap", "method": {"name": "G₀W₀ from r²SCAN with the DFT code's correction for the incomplete basis and the self-energy's off-diagonal terms, without phonons or spin–orbit coupling, but for the values that name the coupling", "program": "The DFT code, with the basis correction and the off-diagonal terms from", "known_error": "In our tests on 40 compounds of Cu, G₀W₀ from r²SCAN with the basis correction and the self-energy's diagonal alone missed 26 measured band gaps by 0.3 eV on average (by 14% in the median) and by 0.8 at worst, and was too wide in 6 and too narrow in 20. It lay from 0.19 eV below to 0.78 eV above the 14 measured optical gaps, which excitons can lower, and differed from them by 7% in the median. Spin–orbit coupling was included in those tests."}, "notes": ["For the gap with spin–orbit coupling, each band edge is moved as the coupling moves it in r²SCAN.", "Excitons absorb light below this gap: by some tens of meV in a covalent semiconductor, by up to several tenths of an eV in an oxide, and by 1 to 4 eV where molecular ions or separate groups, such as NO₂⁻ or VO₄³⁻, hold them.", "Coordinates of k are in the reciprocal axes of the conventional cell."], "caution": "The crystal's structure or ground state is in some doubt; see the notes after the results.", "values": {"band_gap_eV": 2.57, "gap_type": "indirect", "valence_top_at": "near k = (0.22, 1, 0.5)", "conduction_bottom_at": "zone-boundary point k = (0.5, 0.5, 0.5)", "least_direct_gap_eV": 2.69, "least_direct_gap_at": "near k = (0.39, 1, 0.5)", "numerical_error_eV": 0.25, "quasiparticle_weight_at_valence_top": 0.73, "quasiparticle_weight_at_conduction_bottom": 0.72, "gap_between_the_same_states_in_r²SCAN_eV": 1.14, "gap_between_the_same_states_with_bare_exchange_eV": 11.3, "band_gap_with_spin_orbit_eV": 2.56, "least_direct_gap_with_spin_orbit_eV": 2.69}, "structure": {"cell": {"a": 5.267, "b": 13.195, "c": 5.259}, "sites": [["Li", "2a", 0, 0, 0], ["La", "4i", 0, 0.3609, 0], ["La", "4j", 0, 0.1377, 0.5], ["Cu", "2c", 0.5, 0, 0.5], ["O", "4i", 0, 0.1785, 0], ["O", "4j", 0, 0.3149, 0.5], ["O", "8o", 0.2578, 0, 0.2561]], "relaxed_in": "r²SCAN", "starting_structure": "a measured one from the Crystallography Open Database"}, "ground_state": {"method": "r²SCAN", "program": "dft", "energy_above_hull_meV_per_atom": 0, "band_gap_eV": 1.14, "magnetic_order": "none"}, "notes_on_the_results": {"notes": ["On 96 k-points, with the screening and the empty bands cut off at 100 eV, G₀W₀'s gap is an unconverged 2.71 eV between the two states that form the edges with the basis correction, but before the bands mix. Extrapolating the mesh, from 48 and 96 points, changes that by 0.00 eV. The DFT code's own correction for the incomplete basis, taken from two further runs on that finer mesh, one without it and one with it and with the program's own choice of bands and screening cutoff, changes it by −0.12 eV. The self-energy's off-diagonal terms, which let the bands mix, are from one more run on that mesh, with more bands, and change the gap by −0.03 eV. An edge lies between the mesh's points, where the correction is interpolated. The numerical error is about ±0.25 eV, mostly from the basis. The basis's share of that error isn't measured for this crystal, but is taken as 40% of the correction, and at least 0.25 eV. That of the mixing is taken as 1% of the gap.", "G₀W₀ more than doubles r²SCAN's gap, so it depends more than usual on that start. In our tests on 14 such crystals (with an extrapolated basis), a start from HSE06 gave 0.1 to 1.3 eV more, with a median of 0.45.", "r²SCAN can mix the empty f levels of La with the d levels, which the off-diagonal terms can undo.", "The weights Z, the gaps between the same states and any remark on the bands' order are for the states before they mix.", "The compact d and f levels of Cu and La converge very slowly with the basis in GW, so where they form a band edge, the gap rests on the DFT code's correction for that basis, and may be off by a few tenths of an eV.", "Spin–orbit coupling changes r²SCAN's gap by under 0.02 eV.", "The quasiparticle equation is linearised, but for the off-diagonal terms' effect, which is the difference between its roots with and without them. The weights Z are from the runs without the basis correction.", "The DFT code gives the quasiparticle levels and their correction for the basis, and our own scripts extrapolate them in k-points and interpolate them onto a denser mesh of k-points.", "The remaining notes are on the crystal's structure and ground state.", "Learned potentials relaxed some other structures of this formula and put them higher, and DFT didn't calculate them, so one may still be lower."]}, "run_times": {"this_property": ["G₀W₀@r²SCAN quasiparticle energies with their ground state, 2 runs (14 atoms, 472 bands, 100 eV screening cutoff): 54 s (48 k-points) and 66 s (96 k-points) on 16 vCPUs.", "r²SCAN single point with band energies, 2 runs (14 atoms, 75 k-points): 7 s (bands at 3 k-points) and 8 s (bands at 33 k-points) on 4 vCPUs (AMD EPYC).", "G₀W₀@r²SCAN quasiparticle energies without the basis correction, with their ground state (14 atoms, 96 k-points, 472 bands, 100 eV screening cutoff): 15 min on 4 vCPUs (Intel Xeon).", "G₀W₀@r²SCAN quasiparticle energies with the basis correction, with their ground state (14 atoms, 96 k-points, 350 bands, 100 eV screening cutoff): 17 min on 4 vCPUs (Intel Xeon).", "G₀W₀@r²SCAN quasiparticle energies with the basis correction and off-diagonal terms, with their ground state (14 atoms, 96 k-points, 457 bands, 100 eV screening cutoff): 22 min on 4 vCPUs (Intel Xeon).", "r²SCAN+SOC single point with band energies (14 atoms, 75 k-points, with a search for the band edges over many further k-points): 12 s on 16 vCPUs (AMD EPYC).", "Together these used 4.2 vCPU-hours."]}}